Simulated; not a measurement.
{"series": "Exchange of hydroxide, oxide or water for C₂H₂O₄, to give Si(IV) with 2 × oxalate, at a net charge of q", "what_changes": "the net charge q, by protons", "about": "These values are gathered from the members' own records, and the series may have further members that aren't given here. A pair of members is compared in the methods that have both. The methods disagree on it if two put it in opposite orders, each by more than any stated margin, and it's otherwise too close to tell if one is within that margin. Signs are counted likewise. A percentage is null where the mean size is within the margin. Agreement between methods doesn't show that they're right.", "quantities": [{"quantity": "log₁₀ K of exchange, with 12 outer waters", "methods_and_checks": ["Single points in def2-TZVPD and SMD water, with any CCSD(T) in a local approximation (DLPNO) and near its basis limit, on B3LYP-D4's structures and vibrations of the lowest forms that a learned potential proposed, at 25 °C. Any CCSD(T) has ωB97M-V's outer waters. All methods share their arrangements, which scatter by about 6 kJ/mol a solute, so small differences between members may be chance. We found too few measured constants of this sort to check it. As a rough guide, this is the check of our binding constants. Against 553 binding constants that were measured, or follow from measured constants, ωB97M-V's values with 12 outer waters were 2.5 powers of ten off on average (50% of their mean size), with a mean error of +1.8."], "members": [{"member": "q = 0", "note": "[Si(C₂HO₄)(OH)₃(H₂O)] + C₂H₂O₄ ⇌ [Si(C₂O₄)₂(H₂O)₂] + 2 H₂O.", "ωB97M-V": 8.0, "PBE0-D3(BJ)": 9.6, "r²SCAN-D4": 7.9, "CCSD(T)": 8.8}, {"member": "q = −1", "note": "[Si(C₂O₄)(OH)₃]⁻ + C₂H₂O₄ ⇌ [Si(C₂O₄)₂(OH)(H₂O)]⁻ + H₂O.", "ωB97M-V": 3.5, "PBE0-D3(BJ)": 3.8, "r²SCAN-D4": 2.6, "CCSD(T)": 3.2}, {"member": "q = −2", "note": "[Si(C₂O₄)(OH)₄]²⁻ + C₂H₂O₄ ⇌ [Si(C₂O₄)₂(OH)₂]²⁻ + 2 H₂O.", "ωB97M-V": 12.0, "PBE0-D3(BJ)": 13.1, "r²SCAN-D4": 10.3, "CCSD(T)": 12.7}], "agreement": {"margin": 0.5, "all methods": {"on_each_member's_sign": {"agree": 3, "disagree": 0}, "on_each_pair's_order": {"agree": 3, "disagree": 0}}, "PBE0-D3(BJ) against ωB97M-V": {"on_each_member's_sign": {"agree": 3, "disagree": 0}, "on_each_pair's_order": {"agree": 3, "disagree": 0}, "mean_difference": 1.0, "mean_absolute_difference_as_percent_of_the_mean_size": 12.8, "mean_absolute_difference_in_changes_between_members_as_percent_of_their_mean_size": 15.3}, "r²SCAN-D4 against ωB97M-V": {"on_each_member's_sign": {"agree": 3, "disagree": 0}, "on_each_pair's_order": {"agree": 3, "disagree": 0}, "mean_difference": -0.9, "mean_absolute_difference_as_percent_of_the_mean_size": 11.5, "mean_absolute_difference_in_changes_between_members_as_percent_of_their_mean_size": 18.8}, "CCSD(T) against ωB97M-V": {"on_each_member's_sign": {"agree": 3, "disagree": 0}, "on_each_pair's_order": {"agree": 3, "disagree": 0}, "mean_difference": 0.4, "mean_absolute_difference_as_percent_of_the_mean_size": 7.7, "mean_absolute_difference_in_changes_between_members_as_percent_of_their_mean_size": 12.9}}}, {"quantity": "log₁₀ K of exchange, with no outer waters", "methods_and_checks": ["Single points in def2-TZVPD and SMD water, with any CCSD(T) in a local approximation (DLPNO) and near its basis limit, on B3LYP-D4's structures and vibrations of the lowest forms that a learned potential proposed, at 25 °C. Each species' form was chosen by ωB97M-V, allowing for outer waters, and so needn't be its lowest without them, or in another method. We found too few measured constants of this sort to check it. As a rough guide, this is the check of our binding constants. Against 553 binding constants that were measured, or follow from measured constants, ωB97M-V's values with no outer waters were 9.3 powers of ten off on average (185% of their mean size), with a mean error of +9.3."]}, {"quantity": "the product's shortest bond from the centre to that ligand, in Å", "methods_and_checks": ["B3LYP-D4 in C-PCM water, with no outer waters. Each species' form was chosen by ωB97M-V, allowing for outer waters, and so needn't be its lowest without them, or in another method."], "members": [{"member": "q = 0", "note": "In [Si(C₂O₄)₂(H₂O)₂].", "B3LYP-D4": 1.737}, {"member": "q = −1", "note": "In [Si(C₂O₄)₂(OH)(H₂O)]⁻.", "B3LYP-D4": 1.781}, {"member": "q = −2", "note": "In [Si(C₂O₄)₂(OH)₂]²⁻.", "B3LYP-D4": 1.833}]}]}